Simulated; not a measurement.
{"series": "One C atom in each repeat of the asymmetric 35.4° boundary (1 -4 1)/(-11 -4 5) (Σ27) of Mo (bcc)", "what_changes": "its site, of which the three lowest are chosen and the rest sampled", "about": "These values are gathered from the members' own records, and the series may have further members that aren't given here. A pair of members is compared in the methods that have both. The methods disagree on it if two put it in opposite orders, each by more than any stated margin, and it's otherwise too close to tell if one is within that margin. Signs are counted likewise. A percentage is null where the mean size is within the margin. Agreement between methods doesn't show that they're right.", "quantities": [{"quantity": "the added specific resistance at 300 K, in fΩ m²", "methods_and_checks": ["Plane-wave DFT, of one flat boundary in a small repeat, which r²SCAN relaxed from learned potentials' proposals. Clean, it has about 0.94 fΩ m² in r²SCAN. A resistance is from the Landauer transmission, and leaves out the perfect crystals' ballistic one. We found no usable measurement of what a known amount of an impurity adds to a boundary's resistance. On elemental metals' clean boundaries this method missed its lab check, as in earlier studies, since real polycrystals resisted up to several times as much. These energies haven't been compared with measurements."], "members": [{"member": "number 1 of a learned potential's 67 sites", "note": "The host has changed its form, which the added resistance includes. With the guests taken out again, r²SCAN relaxes it to 0.06 eV a repeat above the clean form, where it has 0.933 fΩ m² against the clean form's 0.944.", "r²SCAN": 0.023, "PBEsol": 0.026, "LAK": 0.016}, {"member": "number 2 of a learned potential's 67 sites", "note": "The host has changed its form, which the added resistance includes. With the guests taken out again, r²SCAN relaxes it to 0.19 eV a repeat above the clean form, where it has 0.979 fΩ m² against the clean form's 0.944.", "r²SCAN": 0.062, "PBEsol": 0.055, "LAK": 0.07}, {"member": "number 3 of a learned potential's 67 sites", "r²SCAN": 0.012, "PBEsol": 0.007, "LAK": 0.016}, {"member": "number 7 of a learned potential's 67 sites", "r²SCAN": 0.045, "PBEsol": 0.039, "LAK": 0.048}, {"member": "number 14 of a learned potential's 67 sites", "r²SCAN": 0.015, "PBEsol": 0.012, "LAK": 0.017}, {"member": "number 21 of a learned potential's 67 sites", "r²SCAN": 0.018, "PBEsol": 0.015, "LAK": 0.021}, {"member": "number 28 of a learned potential's 67 sites", "r²SCAN": 0.02, "PBEsol": 0.021, "LAK": 0.015}, {"member": "number 36 of a learned potential's 67 sites", "r²SCAN": 0.039, "PBEsol": 0.033, "LAK": 0.047}, {"member": "number 43 of a learned potential's 67 sites", "r²SCAN": 0.103, "PBEsol": 0.093, "LAK": 0.114}, {"member": "number 50 of a learned potential's 67 sites", "r²SCAN": 0.061, "PBEsol": 0.051, "LAK": 0.072}, {"member": "number 57 of a learned potential's 67 sites", "r²SCAN": 0.033, "PBEsol": 0.033, "LAK": 0.032}, {"member": "number 64 of a learned potential's 67 sites", "r²SCAN": 0.037, "PBEsol": 0.03, "LAK": 0.045}], "agreement": {"margin": 0.01, "all methods": {"on_each_member's_sign": {"agree": 11, "disagree": 0, "too_close_to_tell": 1}, "on_each_pair's_order": {"agree": 45, "disagree": 0, "too_close_to_tell": 21}}, "PBEsol against r²SCAN": {"on_each_member's_sign": {"agree": 11, "disagree": 0, "too_close_to_tell": 1}, "on_each_pair's_order": {"agree": 46, "disagree": 0, "too_close_to_tell": 20}, "mean_difference": -0.00442, "mean_absolute_difference_as_percent_of_the_mean_size": 13.0, "mean_absolute_difference_in_changes_between_members_as_percent_of_their_mean_size": 16.9}, "LAK against r²SCAN": {"on_each_member's_sign": {"agree": 12, "disagree": 0}, "on_each_pair's_order": {"agree": 49, "disagree": 0, "too_close_to_tell": 17}, "mean_difference": 0.00375, "mean_absolute_difference_as_percent_of_the_mean_size": 15.2, "mean_absolute_difference_in_changes_between_members_as_percent_of_their_mean_size": 23.7}}}, {"quantity": "the segregation energy from the bulk, in eV for each guest, which favours the boundary if negative", "methods_and_checks": ["Plane-wave DFT, of one flat boundary in a small repeat, which r²SCAN relaxed from learned potentials' proposals. Clean, it has about 0.94 fΩ m² in r²SCAN. A resistance is from the Landauer transmission, and leaves out the perfect crystals' ballistic one. We found no usable measurement of what a known amount of an impurity adds to a boundary's resistance. On elemental metals' clean boundaries this method missed its lab check, as in earlier studies, since real polycrystals resisted up to several times as much. These energies haven't been compared with measurements."], "members": [{"member": "number 1 of a learned potential's 67 sites", "note": "The host has changed its form, which the added resistance includes. With the guests taken out again, r²SCAN relaxes it to 0.06 eV a repeat above the clean form, where it has 0.933 fΩ m² against the clean form's 0.944.", "r²SCAN": -2.49, "PBEsol": -2.47, "RPBE": -2.27}, {"member": "number 2 of a learned potential's 67 sites", "note": "The host has changed its form, which the added resistance includes. With the guests taken out again, r²SCAN relaxes it to 0.19 eV a repeat above the clean form, where it has 0.979 fΩ m² against the clean form's 0.944.", "r²SCAN": -2.56, "PBEsol": -2.63, "RPBE": -2.37}, {"member": "number 3 of a learned potential's 67 sites", "r²SCAN": -2.38, "PBEsol": -2.41, "RPBE": -2.15}, {"member": "number 7 of a learned potential's 67 sites", "r²SCAN": -2.06, "PBEsol": -2.05, "RPBE": -1.91}, {"member": "number 14 of a learned potential's 67 sites", "r²SCAN": -1.52, "PBEsol": -1.5, "RPBE": -1.35}, {"member": "number 21 of a learned potential's 67 sites", "r²SCAN": -1.52, "PBEsol": -1.53, "RPBE": -1.42}, {"member": "number 28 of a learned potential's 67 sites", "r²SCAN": -1.09, "PBEsol": -1.12, "RPBE": -1.04}, {"member": "number 36 of a learned potential's 67 sites", "r²SCAN": -0.98, "PBEsol": -1.03, "RPBE": -0.93}, {"member": "number 43 of a learned potential's 67 sites", "r²SCAN": -0.56, "PBEsol": -0.64, "RPBE": -0.61}, {"member": "number 50 of a learned potential's 67 sites", "r²SCAN": -0.32, "PBEsol": -0.35, "RPBE": -0.3}, {"member": "number 57 of a learned potential's 67 sites", "r²SCAN": -0.34, "PBEsol": -0.4, "RPBE": -0.35}, {"member": "number 64 of a learned potential's 67 sites", "r²SCAN": -0.27, "PBEsol": -0.27, "RPBE": -0.26}], "agreement": {"margin": 0.1, "all methods": {"on_each_member's_sign": {"agree": 12, "disagree": 0}, "on_each_pair's_order": {"agree": 59, "disagree": 0, "too_close_to_tell": 7}}, "PBEsol against r²SCAN": {"on_each_member's_sign": {"agree": 12, "disagree": 0}, "on_each_pair's_order": {"agree": 59, "disagree": 0, "too_close_to_tell": 7}, "mean_difference": -0.0258, "mean_absolute_difference_as_percent_of_the_mean_size": 2.5, "mean_absolute_difference_in_changes_between_members_as_percent_of_their_mean_size": 4.0}, "RPBE against r²SCAN": {"on_each_member's_sign": {"agree": 12, "disagree": 0}, "on_each_pair's_order": {"agree": 61, "disagree": 0, "too_close_to_tell": 5}, "mean_difference": 0.0942, "mean_absolute_difference_as_percent_of_the_mean_size": 7.8, "mean_absolute_difference_in_changes_between_members_as_percent_of_their_mean_size": 11.0}}}]}